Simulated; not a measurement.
{"formula": "Y5AgGa2", "space_group": "I4/mcm", "property": "Bader charges", "method": {"name": "r²SCAN, with Bader's analysis of the density", "program": "our DFT code", "known_error": "In our tests on over 100 crystals, our DFT code's and VASP's mean charges of an element differed by 0.01 e in the median, and by about 0.3 e at most, in perchlorates, where our DFT code's match a calculation with all the electrons."}, "notes": ["Sites are numbered by element in the order of the structure's list, and are given only where an element's atoms differ by 0.05 e or more.", "A Bader charge is not an oxidation state: in a salt it's usually smaller, and in an alloy it also counts how the atoms share the space.", "Our own script averages the atoms' charges, and gives any maximum of the density on a bond between two like atoms of a non-metal or metalloid to those atoms.", "Electrons between the atoms, as in an electride, count as an atom's unless the density has a maximum there."], "structure": {"cell": {"a": 7.564, "c": 14.698}, "sites": [["Y", "4c", 0, 0, 0], ["Y", "16l", 0.1701, 0.6701, 0.1449], ["Ag", "4a", 0, 0, 0.25], ["Ga", "8h", 0.3789, 0.8789, 0]], "relaxed_in": "r²SCAN", "starting_structure": "a calculated one from the Alexandria database"}, "values": {"mean_charges_e": {"Y": 1.35, "Ag": -2.6, "Ga": -2.08}, "charges_of_unlike_sites_e": {"Y1": 1.4, "Y2": 1.34}, "mean_basin_volumes_Å3": {"Y": 20.4, "Ag": 43.3, "Ga": 32.5}}, "ground_state": {"method": "r²SCAN", "program": "our DFT code", "energy_above_hull_meV_per_atom": 24, "magnetic_order": "none"}, "run_times": {"this_property": ["Our DFT code, r²SCAN single point with Bader charges (16 atoms, 245 k-points): 25 s on 16 vCPUs (Intel Xeon)."]}}